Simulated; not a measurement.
{"material": "amorphous Sn₄₁Zn₄₀In₁₉ oxide", "family": "amorphous oxide semiconductors", "design": {"base": "Sn", "second": "Zn", "second_percent": 40, "third": "In", "third_percent": 19, "fourth": null, "fourth_percent": 0}, "nominal_atomic_percent": {"In": 7.58, "O": 60.08, "Sn": 16.37, "Zn": 15.97}, "method": "One cell of this glass, which learned potentials quenched from the melt and DFT then relaxed. One cell's values scatter about the glass's. Springs kept the hot anions from pairing. So fast a quench leaves more disorder than a real glass has, and the composition may really crystallise or unmix. VASP then calculated the cells in r²SCAN+rVV10 at one k-point, without spin. A cell counts as relaxed if no force is over 0.15 eV/Å. A learned potential proposes how the ions follow a strain or a field, and directions in which it slides are pinned. That can leave one cell's modulus a fifth too high. The moduli are Voigt's averages, an upper bound. Neighbours are counted within 1.32 times the cation's usual distance to its three nearest anions, and their means are over the cations. The mean bond length averages each kind of bond's median. The formation energy is from the elements' crystals and molecules, whose runs had their own cutoff and k-meshes, with no correction. The electrons' responses are plain r²SCAN's. The spectrum is of independent electrons on a finer mesh, with the empty bands raised by HSE06's shift. Tauc's line is fitted where α is 30,000 to 200,000 per cm, and no gap is given where it ends well below the cells' lowest transitions. The index is at 633 nm, from ε∞ in a finite field, with that spectrum's dispersion.", "check_against_measurements": {"summary": "Against measurements on dense films and bulk glasses of oxides and oxynitrides, this method's mean error, and its root-mean-square error in a change, were: density 1% low and 5% (45 cases); Young's modulus 18% low and 21% (29 cases); index 1% high and 3% (34 cases); dielectric constant κ 3% low and 37% (76 cases); Tauc gap 13% low and 23% (31 cases, and 1 with no value). Over amorphous materials of all sorts, they were 1% high and 2% for 50 bond lengths, and 1% high and 13% for 53 coordination numbers. No formation energy or thermal conductivity was compared.", "properties": {"density": {"bar": "met", "least_change_taken_as_resolved": "12%"}, "Young's modulus": {"bar": "missed, with an error in a change of 21% (23% among films), against a bar of 11% and 64% for predicting no change", "least_change_taken_as_resolved": "26%"}, "refractive index": {"bar": "missed, with an error in a change of 4.1% among films, against a bar of 3.5% and 19% for predicting no change", "least_change_taken_as_resolved": "7%"}, "dielectric constant κ": {"bar": "missed, with an error in a change of 37% (45% among films), against a bar of 15% and 90% for predicting no change", "least_change_taken_as_resolved": "57%"}, "mean bond length": {"bar": "missed, with an error in a change of 2.7% among films, against a bar of 2% and 22% for predicting no change", "least_change_taken_as_resolved": "4%"}, "mean coordination number": {"bar": "missed, with an error in a change of 13% (15% among films), against a bar of 10% and 69% for predicting no change", "least_change_taken_as_resolved": "17%"}}}, "atoms_in_the_cell": {"In": 8, "O": 60, "Sn": 16, "Zn": 16}, "density_g_per_cm3": 6.543, "youngs_modulus_gpa": 125.307, "mean_coordination": 5.4, "mean_bond_length_angstrom": 2.085, "formation_energy_ev_per_atom": -1.728, "bulk_modulus_gpa": 124.444, "shear_modulus_gpa": 47.031, "failures": [], "structure_from_the_learned_potential": {"cubic_cell_side_angstrom": 10.711, "positions_angstrom": {"In": [[1.235, 2.799, 2.672], [7.962, 6.846, 9.821], [5.481, 9.07, 10.672], [7.305, 5.442, 2.453], [1.598, 3.062, 8.015], [1.978, 7.438, 5.11], [3.455, 5.438, 2.737], [5.86, 3.357, 4.701]], "O": [[2.936, 3.983, 6.619], [7.245, 10.049, 4.13], [4.652, 9.061, 8.641], [7.344, 9.204, 9.834], [1.683, 1.023, 4.057], [9.309, 7.734, 0.428], [3.389, 0.357, 6.556], [0.449, 4.362, 1.321], [1.582, 10.14, 1.431], [8.747, 8.016, 5.381], [0.538, 1.417, 7.536], [6.652, 6.083, 0.562], [9.079, 6.551, 2.871], [5.404, 5.639, 6.331], [4.164, 6.064, 8.791], [0.257, 4.118, 6.506], [4.893, 0.162, 0.891], [3.261, 8.057, 6.599], [7.619, 2.075, 4.35], [10.474, 1.438, 1.942], [9.892, 0.321, 4.718], [5.736, 1.275, 9.131], [2.894, 3.579, 3.604], [2.7, 2.241, 1.057], [8.515, 2.264, 6.798], [7.587, 4.704, 4.676], [6.687, 7.05, 3.83], [7.571, 0.949, 1.648], [5.546, 2.825, 6.637], [2.701, 0.352, 9.435], [10.29, 10.296, 10.149], [5.399, 4.467, 2.997], [1.418, 8.874, 3.735], [5.989, 8.207, 5.997], [1.348, 7.365, 1.157], [8.357, 3.676, 1.498], [6.528, 0.07, 6.724], [3.603, 7.296, 3.575], [8.983, 10.165, 7.311], [5.364, 2.872, 0.637], [8.737, 5.415, 6.817], [5.006, 1.553, 3.679], [7.02, 7.274, 7.99], [1.309, 5.033, 9.013], [0.611, 2.558, 10.005], [4.261, 9.751, 3.377], [0.45, 6.889, 6.396], [10.107, 3.237, 3.934], [6.202, 4.233, 8.918], [3.437, 3.15, 9.123], [9.243, 5.105, 9.493], [9.912, 7.593, 8.573], [9.504, 9.507, 2.361], [8.575, 2.18, 9.693], [6.805, 9.016, 1.806], [1.457, 5.791, 3.837], [3.475, 5.193, 0.678], [3.963, 7.988, 0.75], [1.898, 8.26, 9.233], [1.08, 9.584, 6.606]], "Sn": [[7.274, 6.536, 5.863], [0.282, 8.394, 10.386], [10.095, 8.573, 6.795], [10.5, 5.679, 7.914], [2.778, 8.673, 2.173], [4.094, 1.582, 10.295], [9.749, 3.609, 10.674], [2.732, 9.643, 7.91], [9.156, 3.778, 5.63], [4.939, 7.38, 7.5], [8.783, 2.161, 2.756], [8.197, 8.346, 3.319], [5.987, 0.018, 2.644], [4.581, 4.299, 7.732], [8.09, 0.496, 5.652], [0.359, 10.464, 3.075]], "Zn": [[9.764, 0.881, 8.635], [5.145, 8.236, 4.32], [2.956, 6.78, 10.2], [0.829, 0.72, 5.848], [0.148, 6.171, 2.279], [1.17, 0.758, 10.695], [7.083, 9.422, 7.936], [3.529, 0.475, 4.602], [6.936, 1.881, 0.016], [4.289, 2.739, 2.272], [7.193, 2.767, 8.187], [5.018, 1.027, 7.294], [1.796, 4.425, 5.182], [8.543, 9.721, 0.599], [5.378, 4.762, 10.654], [2.068, 4.02, 10.693]]}}, "structure_relaxed_by_dft": {"cubic_cell_side_angstrom": 10.698, "positions_angstrom": {"In": [[1.227, 2.806, 2.682], [7.961, 6.842, 9.801], [5.479, 9.012, 10.667], [7.289, 5.437, 2.454], [1.609, 3.059, 8.011], [1.973, 7.431, 5.102], [3.449, 5.431, 2.726], [5.848, 3.357, 4.696]], "O": [[2.941, 3.986, 6.614], [7.237, 10.031, 4.123], [4.648, 9.058, 8.63], [7.336, 9.182, 9.826], [1.683, 1.03, 4.037], [9.302, 7.711, 0.443], [3.368, 0.354, 6.533], [0.44, 4.349, 1.328], [1.565, 10.106, 1.409], [8.74, 8.008, 5.37], [0.551, 1.416, 7.523], [6.65, 6.085, 0.56], [9.069, 6.529, 2.881], [5.399, 5.629, 6.316], [4.166, 6.06, 8.781], [0.265, 4.111, 6.523], [4.897, 0.142, 0.871], [3.235, 8.027, 6.616], [7.593, 2.061, 4.336], [10.462, 1.436, 1.929], [9.883, 0.317, 4.71], [5.745, 1.279, 9.106], [2.902, 3.571, 3.6], [2.682, 2.21, 1.054], [8.504, 2.26, 6.784], [7.584, 4.69, 4.68], [6.677, 7.039, 3.828], [7.569, 0.936, 1.648], [5.544, 2.824, 6.634], [2.692, 0.368, 9.406], [10.264, 10.298, 10.138], [5.393, 4.468, 2.989], [1.412, 8.863, 3.727], [5.97, 8.201, 5.982], [1.355, 7.34, 1.152], [8.338, 3.668, 1.505], [6.508, 0.076, 6.706], [3.589, 7.282, 3.573], [8.964, 10.164, 7.303], [5.359, 2.858, 0.636], [8.733, 5.419, 6.82], [5.006, 1.549, 3.672], [7.01, 7.267, 7.975], [1.349, 5.076, 9.009], [0.612, 2.576, 9.976], [4.244, 9.74, 3.354], [0.447, 6.882, 6.385], [10.095, 3.233, 3.94], [6.215, 4.238, 8.91], [3.448, 3.145, 9.113], [9.257, 5.106, 9.486], [9.901, 7.599, 8.567], [9.495, 9.494, 2.359], [8.569, 2.177, 9.683], [6.79, 8.989, 1.808], [1.447, 5.776, 3.831], [3.47, 5.167, 0.675], [3.952, 7.941, 0.744], [1.883, 8.27, 9.23], [1.073, 9.575, 6.6]], "Sn": [[7.266, 6.532, 5.86], [0.277, 8.405, 10.398], [10.074, 8.57, 6.789], [10.508, 5.691, 7.913], [2.776, 8.654, 2.16], [4.098, 1.57, 10.278], [9.726, 3.601, 10.664], [2.72, 9.63, 7.901], [9.155, 3.783, 5.642], [4.933, 7.378, 7.489], [8.773, 2.153, 2.758], [8.189, 8.33, 3.311], [5.978, 0.014, 2.637], [4.588, 4.3, 7.731], [8.078, 0.492, 5.639], [0.361, 10.45, 3.068]], "Zn": [[9.751, 0.885, 8.615], [5.133, 8.227, 4.303], [2.905, 6.738, 10.169], [0.846, 0.732, 5.832], [0.142, 6.159, 2.264], [1.168, 0.78, 10.688], [7.06, 9.44, 7.944], [3.529, 0.486, 4.581], [6.934, 1.872, 0.02], [4.28, 2.732, 2.264], [7.176, 2.748, 8.176], [4.993, 1.028, 7.277], [1.802, 4.424, 5.178], [8.521, 9.735, 0.6], [5.368, 4.761, 10.641], [2.059, 4.0, 10.686]]}}, "run_times": ["melt and quench on the learned potential PET-MAD-S 1.6 (with VASP's single points, to correct its pressure), 6 runs (98 to 103 atoms): 2,222 to 7,567 s each on 16 vCPUs (AMD EPYC, Intel Xeon).", "r²SCAN+rVV10 relaxation in VASP, 6 runs (98 to 103 atoms): 1,195 to 2,604 s each on 16 vCPUs (AMD EPYC).", "r²SCAN response to a field in VASP, 4 runs (98 to 103 atoms): 2,257 to 3,708 s each on 16 vCPUs (AMD EPYC).", "r²SCAN+rVV10 force constants in VASP, 4 runs (98 to 103 atoms): 2,145 to 3,085 s each on 16 vCPUs (AMD EPYC).", "r²SCAN+rVV10 elastic constants in VASP, 6 runs (98 to 103 atoms): 2,552 to 5,606 s each on 16 vCPUs (AMD EPYC, Intel Xeon).", "HSE06 levels in VASP, 4 runs (98 to 103 atoms): 274 to 499 s each on 16 vCPUs (AMD EPYC, Intel Xeon).", "r²SCAN optical spectrum in VASP, 4 runs (98 to 103 atoms): 1,575 to 2,849 s each on 16 vCPUs (AMD EPYC).", "r²SCAN response to a field in VASP (again, by damped steps, as the Born charges had missed their sum rule) (100 atoms): 7,442 s on 16 vCPUs (AMD EPYC)."]}